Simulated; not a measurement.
{"formula": "AgCuCdSiTe4", "space_group": "I-4", "property": "self-trapping of a carrier as a small polaron", "of": {"carrier": "electron"}, "method": {"name": "r²SCAN+rVV10 supercell at one k-point, searched from several distortions in PBEsol, with the carrier's self-interaction avoided by taking its energy from an orbital of the distorted, neutral cell and its forces from a run with a twentieth of it", "program": "VASP 6.6.1, with our DFT code for the permittivities", "known_error": "In 34 cases in oxides and halides, of which only three were free holes, it agreed with measurement on whether a carrier traps itself."}, "notes": ["A starting distortion around a single atom was calculated for Cd and Si, and for no other element.", "Only a few of the crystal's bonds and sites were distorted, so a trap elsewhere isn't ruled out.", "The values leave out spin–orbit coupling.", "The remaining notes are on the crystal's structure and ground state.", "r²SCAN+rVV10 puts Cu's and Ag's filled d levels too high, so such a compound's gap is typically 0.6 to 1.1 eV too narrow, and can close.", "With spin–orbit coupling a gap in r²SCAN+rVV10 is usually too narrow, so it needn't be nearer the real one than the gap without."], "values": {"trapping_energy_eV": 0.0}, "structure": {"cell": {"a": 6.231, "c": 12.021}, "sites": [["Ag", "2a", 0, 0, 0], ["Cu", "2b", 0, 0, 0.5], ["Cd", "2c", 0, 0.5, 0.25], ["Si", "2d", 0, 0.5, 0.75], ["Te", "8g", 0.2151, 0.2581, 0.6214]], "relaxed_in": "r²SCAN+rVV10", "starting_structure": "a calculated one from the Open Quantum Materials Database"}, "ground_state": {"method": "r²SCAN+rVV10", "program": "our DFT code", "energy_above_hull_meV_per_atom": 12, "magnetic_order": "none"}, "notes_on_the_results": {"notes": ["The supercell has 48 atoms, and its images lie 11.5 Å apart. In that cell, at one mean-value k-point, away from Γ, VASP relaxed two starting distortions with PBEsol, in which none bound the electron, and then the likeliest of them with r²SCAN+rVV10. In r²SCAN+rVV10, at that k-point, the undistorted cell's lowest empty orbital is 58% on Te, 27% on Si, 7% on Cd and 5% on Cu, counting only what lies within spheres about the atoms, which would miss much of it if it is s-like.", "No self-trapped electron was found. From the likeliest starting structure it spread too far to count as localised in both functionals, even when the forces that it exerts on the atoms were artificially increased. So the trapping energy is given as 0. A large polaron, wider than the cell, isn't ruled out."]}, "run_times": {"this_property": ["Our DFT code, r²SCAN single point, 2 runs (8 atoms): 13 s (36 k-points) and 16 s (200 k-points) on 4 vCPUs.", "Our DFT code, r²SCAN single point with band energies, 2 runs (8 atoms, 5×5×5 k-mesh): 21 s (bands at 3 k-points) and 62 s (bands at 87 k-points) on 4 vCPUs (Intel Xeon).", "Our DFT code, r²SCAN DFPT Γ-point phonons, permittivity and Born charges with their ground state (8 atoms, 200 k-points, further k-points of its own for the field's response): 1.9 min on 16 vCPUs (AMD EPYC).", "pydefect, finite-size charge corrections: 3 s on 4 vCPUs (AMD EPYC)."]}}